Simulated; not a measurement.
{"formula": "C15H7F3N2OS", "space_group": "P-1", "property": "Bader charges", "method": {"name": "r²SCAN+rVV10, with Bader's analysis of the density", "program": "our DFT code", "known_error": "In our tests on over 100 crystals, our DFT code's and VASP's mean charges of an element differed by 0.01 e in the median, and by about 0.3 e at most, in perchlorates, where our DFT code's match a calculation with all the electrons."}, "notes": ["Sites are numbered by element in the order of the structure's list, and are given only where an element's atoms differ by 0.05 e or more.", "A Bader charge is not an oxidation state: in a salt it's usually smaller, and in an alloy it also counts how the atoms share the space.", "Our own script averages the atoms' charges, and gives any maximum of the density on a bond between two like atoms of a non-metal or metalloid to those atoms.", "The remaining notes are on the crystal's structure and ground state.", "In a crystal of molecules, the gap in r²SCAN+rVV10 was typically 35 to 45% narrower than by G₀W₀ in our tests."], "structure": {"cell": {"a": 7.831, "b": 7.989, "c": 11.18, "alpha": 101.94, "beta": 102.31, "gamma": 95.99}, "sites": [["C", "2i", 0.0167, 0.2655, 0.4644], ["C", "2i", 0.0388, 0.8998, 0.7508], ["C", "2i", 0.0811, 0.8698, 0.6339], ["C", "2i", 0.0982, 0.2072, 0.2294], ["C", "2i", 0.1139, 0.699, 0.1], ["C", "2i", 0.1351, 0.5941, 0.185], ["C", "2i", 0.1542, 0.3736, 0.4454], ["C", "2i", 0.1913, 0.3437, 0.3279], ["C", "2i", 0.2542, 0.7583, 0.0539], ["C", "2i", 0.2998, 0.546, 0.2257], ["C", "2i", 0.3917, 0.4534, 0.7841], ["C", "2i", 0.4373, 0.9035, 0.6445], ["C", "2i", 0.4186, 0.71, 0.0938], ["C", "2i", 0.437, 0.2339, 0.9537], ["C", "2i", 0.4434, 0.6025, 0.1799], ["H", "2i", -0.0134, 0.2866, 0.5561], ["H", "2i", -0.0155, 0.734, 0.0688], ["H", "2i", 0.0236, 0.5483, 0.2191], ["H", "2i", 0.1135, 1.0073, 0.8257], ["H", "2i", 0.136, 0.1848, 0.1404], ["H", "2i", 0.2318, 0.4789, 0.5208], ["H", "2i", 0.2383, 0.8401, -0.0124], ["O", "2i", 0.3331, 0.449, 0.3112], ["N", "2i", 0.2572, 0.5011, 0.7578], ["N", "2i", 0.3191, 0.1904, 0.9932], ["S", "2i", 0.2501, 0.0149, 0.6086], ["F", "2i", 0.4249, 0.753, 0.5605], ["F", "2i", 0.4181, 0.9927, 0.3584], ["F", "2i", 0.4637, 0.868, 0.7585]], "relaxed_in": "r²SCAN+rVV10", "starting_structure": "a measured one from the Crystallography Open Database"}, "values": {"mean_charges_e": {"C": 0.32, "H": 0.1, "O": -1.18, "N": -1.26, "S": 0.15, "F": -0.67}, "charges_of_unlike_sites_e": {"C1": 0.0, "C2": 0.0, "C3": -0.14, "C4": -0.01, "C5": 0.0, "C6": -0.01, "C7": 0.02, "C8": 0.43, "C9": 0.03, "C10": 0.58, "C11": 0.95, "C12": 1.81, "C13": 0.11, "C14": 0.94, "C15": 0.14, "H1": 0.08, "H2": 0.1, "H3": 0.14, "H4": 0.09, "H5": 0.11, "H6": 0.11, "H7": 0.1}, "mean_basin_volumes_Å3": {"C": 10.0, "H": 6.2, "O": 14.0, "N": 22.2, "S": 25.6, "F": 15.5}}, "ground_state": {"method": "r²SCAN+rVV10", "program": "our DFT code", "energy_above_hull_meV_per_atom": 370, "magnetic_order": "none"}, "notes_on_the_results": {"notes": ["The basins leave out 2% of the cell, where the density is under 0.001 electrons per bohr³.", "The remaining notes are on the crystal's structure and ground state.", "Its volume ends 8% smaller than in the measured structure from which it began. The calculation leaves out thermal and zero-point expansion."]}, "run_times": {"this_property": ["Our DFT code, r²SCAN+rVV10 single point with Bader charges (58 atoms, 72 k-points): 1.7 min on 16 vCPUs (Intel Xeon)."]}}